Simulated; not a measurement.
{"formula": "Pd5Cu2Au4", "space_group": "C2/m", "property": "Bader charges", "method": {"name": "r²SCAN, with Bader's analysis of the density", "program": "our DFT code", "known_error": "In our tests on over 100 crystals, our DFT code's and VASP's mean charges of an element differed by 0.01 e in the median, and by about 0.3 e at most, in perchlorates, where our DFT code's match a calculation with all the electrons."}, "notes": ["Sites are numbered by element in the order of the structure's list, and are given only where an element's atoms differ by 0.05 e or more.", "A Bader charge is not an oxidation state: in a salt it's usually smaller, and in an alloy it also counts how the atoms share the space.", "Our own script averages the atoms' charges, and gives any maximum of the density on a bond between two like atoms of a non-metal or metalloid to those atoms.", "Electrons between the atoms, as in an electride, count as an atom's unless the density has a maximum there.", "The values leave out spin–orbit coupling."], "values": {"mean_charges_e": {"Pd": -0.02, "Cu": 0.36, "Au": -0.15}, "charges_of_unlike_sites_e": {"Pd1": 0.01, "Pd2": -0.04, "Pd3": -0.02, "Au1": -0.11, "Au2": -0.19}, "mean_basin_volumes_Å3": {"Pd": 15.2, "Cu": 11.4, "Au": 17.3}}, "structure": {"cell": {"a": 14.285, "b": 3.918, "c": 6.213, "beta": 104.49}, "sites": [["Pd", "2a", 0, 0, 0], ["Pd", "4i", 0.2724, 0, 0.371], ["Pd", "4i", 0.365, 0, 0.8092], ["Cu", "4i", 0.0925, 0, 0.4494], ["Au", "4i", 0.1813, 0, 0.9041], ["Au", "4i", 0.4562, 0, 0.2802]], "relaxed_in": "r²SCAN", "starting_structure": "a calculated one from the Alexandria database"}, "ground_state": {"method": "r²SCAN", "program": "our DFT code", "energy_above_hull_meV_per_atom": 33, "magnetic_order": "none"}, "run_times": {"this_property": ["Our DFT code, r²SCAN single point with Bader charges (11 atoms, 600 k-points): 29 s on 16 vCPUs (AMD EPYC)."]}}